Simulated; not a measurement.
{"conductor": "W (bcc)", "boundary": "Σ49 (853)[-111] symmetric tilt boundary", "disorientation_deg": 43.6, "series": ["The resistance of grain boundaries in W (bcc): symmetric tilt about [-111]", "The resistance of the Σ49 (853)[-111] symmetric tilt boundary in cubic conductors"], "method": "Landauer transmission at zero bias between two semi-infinite perfect crystals, from plane-wave PAW DFT in our DFT code, in r²SCAN, PBEsol, LAK (the meta-GGA of Lebeda, Aschebrock and Kümmel) and PBEsol+SOC (with spin–orbit coupling), all on one structure. The junction's potential comes from a slab of 177 atoms, with about 15 Å or more of each crystal, k-points that span 38 Å or more, a Gaussian smearing of 0.1 eV and no search for lower electronic states. Each crystal's potential comes from a bulk run of its own. The plane waves fade out smoothly around 330 eV in r²SCAN, 330 eV in PBEsol, 570 eV in LAK and 330 eV in PBEsol+SOC. The conductance per area, G, is averaged over the electrons' energies at 300 K, with the atoms at rest, and is summed over 810 inequivalent k-points in r²SCAN, which the program refined. With G₁ and G₂ the perfect crystals' ballistic conductances, the specific resistance is 1/G − (1/G₁ + 1/G₂)/2, a formula that takes the arriving electrons' directions to be randomised. 1 fΩ m² is 10⁻¹⁵ Ω m². In r²SCAN, PBEsol, LAK and PBEsol+SOC we left out the program's second self-consistent run, at 300 K and on refined k-points.", "structure_found_by": "The clean boundary is flat, ordered and at 0 K. 3,521 trials on interatomic potentials, ranked by the learned potential PET-MAD, proposed its forms. r²SCAN relaxed the best in a periodic bicrystal, whose boundaries are about 15 Å apart, and this is the lowest that ended soundly, or the simplest that ties with it. It was then set between two perfect crystals at r²SCAN's lattice, which were held at the offset of that bicrystal's grains, and r²SCAN relaxed the 27 Å between them again, in a slab with about 7 Å or more of each.", "tests": "On 15 ordered grain boundaries in 11 conductors, 25 Å of each crystal in the slab changed the resistance by at most 0.5%. Relaxing a region about 10 Å thicker around each of those boundaries changed its resistance by at most 2%. As a second code, SIESTA with TBtrans repeated 200 of our smaller ordered boundaries in PBEsol, on the same structures and by the same formula. Of those, 95 had a guest, and 183 were drawn at random. It gave no result on 2 more. Our DFT code's whole resistance differed from SIESTA's by a median 1.3%, and by at most 20%.", "lab_check": "This method missed its lab check. As a share of what measured polycrystals show for each boundary crossed, which is itself uncertain by up to twofold, the median resistance of clean coincidence boundaries was about 90% in Al, 20% in Cu and 20% in Ni. Against less certain measurements it was about 50% in Au and 80% in Mo. Aluminium's coherent twin resisted 9 times as much as in its one measurement, in each of two programs. Earlier studies by this method missed too, as real boundaries in bulk metals resisted more than the calculated ones.", "doubts": ["Some of these results are doubtful; see the notes after them."], "results": {"r²SCAN": {"specific_resistance_fOhm_m2": 1.25, "conductance_per_fOhm_m2": 0.4079, "perfect_crystal's_ballistic_conductance_per_fOhm_m2": 0.832, "percent_of_channels_reflected": 51.0, "program's_estimate_of_the_k_sum's_error_in_the_conductance_percent": 0.7}, "PBEsol": {"specific_resistance_fOhm_m2": 1.17, "conductance_per_fOhm_m2": 0.443, "perfect_crystal's_ballistic_conductance_per_fOhm_m2": 0.917, "percent_of_channels_reflected": 51.7, "program's_estimate_of_the_k_sum's_error_in_the_conductance_percent": 0.7}, "LAK": {"specific_resistance_fOhm_m2": 1.46, "conductance_per_fOhm_m2": 0.353, "perfect_crystal's_ballistic_conductance_per_fOhm_m2": 0.728, "percent_of_channels_reflected": 51.5, "program's_estimate_of_the_k_sum's_error_in_the_conductance_percent": 0.7}, "PBEsol+SOC": {"specific_resistance_fOhm_m2": 1.36, "conductance_per_fOhm_m2": 0.3779, "perfect_crystal's_ballistic_conductance_per_fOhm_m2": 0.779, "percent_of_channels_reflected": 51.5, "program's_estimate_of_the_k_sum's_error_in_the_conductance_percent": 0.8}}, "range_across_methods_as_percent_of_their_mean": 22.3, "resistivity_that_one_such_boundary_across_a_line_every_10_nm_would_add_uOhm_cm": {"r²SCAN": 12.5, "PBEsol": 11.7, "LAK": 14.6, "PBEsol+SOC": 13.6}, "copper_calculated_likewise": {"boundary": "Σ5 (210)[001] symmetric tilt boundary", "specific_resistance_fOhm_m2": {"r²SCAN": 0.142, "PBEsol": 0.14, "LAK": 0.146}, "this_boundary's_over_that": {"r²SCAN": 8.8, "PBEsol": 8.4, "LAK": 10}}, "the_boundary": {"about": "In r²SCAN, for the clean boundary in the periodic bicrystal. A bond joins atoms within 3.83 Å. An atom is disturbed if its neighbours lie, as a root mean square, over a tenth of the shortest bond from their places in either grain.", "lattice_constants_A": [3.169, 3.169, 3.169], "energy_J_m2": 2.479, "excess_volume_A3_per_A2": 0.27, "repeat's_area_A2": 49.7, "the_boundary's_plane_is": "no mirror or glide plane", "disturbed_atoms_per_nm2": 30.2, "net_bonds_missing_per_nm2": 8.0, "shortest_distances_A": {"bicrystal": {"W–W": 2.52}, "bulk": {"W–W": 2.74}}}, "its_electrons": {"method": "r²SCAN", "percent_reflected_at_0.15_eV_below_the_Fermi_level_at_it_and_0.15_eV_above": [50, 51, 53], "least_and_most_Bader_charge_e": {"between_the_crystals": {"W": [-0.1, 0.06]}, "in_the_lower_crystal": {"W": 0.01}}}, "structure": {"repeat_in_the_plane_A": [[2.7444, 0.0, 0.0], [0.9148, 18.1123, 0.0]], "lower_crystal": {"fills_the_heights_below_A": 1.257, "vectors_A": [[2.7444, 0.0, 0.0], [0.9148, 18.1123, 0.0], [-0.9148, 6.8383, 0.3201]], "atoms_A": [["W", 1.312, 17.117, 7.499]]}, "atoms_between_A": [["W", 3.144, 13.977, 1.412], ["W", 1.315, 2.703, 1.744], ["W", 3.139, 9.53, 2.05], ["W", 2.227, 16.386, 2.367], ["W", 0.394, 5.099, 2.702], ["W", 2.224, 11.932, 2.999], ["W", 0.393, 0.679, 3.342], ["W", 2.224, 7.492, 3.66], ["W", 1.309, 14.349, 3.951], ["W", 2.224, 3.076, 4.316], ["W", 1.314, 9.892, 4.609], ["W", 3.142, 16.77, 4.926], ["W", 1.311, 5.462, 5.282], ["W", 3.141, 12.301, 5.538], ["W", 1.31, 1.065, 5.922], ["W", 0.398, 7.853, 6.231], ["W", 2.224, 14.728, 6.485], ["W", 0.397, 3.446, 6.914], ["W", 2.226, 10.255, 7.163], ["W", 1.31, 17.16, 7.487], ["W", 2.228, 5.821, 7.86], ["W", 1.303, 12.664, 8.05], ["W", 2.227, 1.443, 8.524], ["W", 1.316, 8.223, 8.788], ["W", 3.134, 15.112, 8.997], ["W", 1.318, 3.796, 9.548], ["W", 3.147, 10.617, 9.728], ["W", 2.232, 17.549, 10.06], ["W", 0.4, 6.177, 10.406], ["W", 2.206, 13.022, 10.518], ["W", 0.425, 1.802, 11.183], ["W", 2.25, 8.611, 11.342], ["W", 1.309, 15.485, 11.482], ["W", 2.291, 4.125, 12.257], ["W", 1.355, 10.962, 12.368], ["W", 3.151, 17.854, 12.669], ["W", 1.287, 6.545, 12.845], ["W", 3.087, 13.37, 12.881], ["W", 1.403, 2.065, 13.931], ["W", 0.467, 8.9, 13.95], ["W", 2.202, 15.68, 13.976], ["W", 1.37, 13.351, 15.173], ["W", 2.295, 6.559, 15.217], ["W", 1.349, 17.883, 15.339], ["W", 2.358, 10.883, 15.687], ["W", 0.527, 4.045, 15.765], ["W", 2.375, 15.444, 16.608], ["W", 0.507, 8.563, 16.754], ["W", 1.424, 1.761, 16.895], ["W", 3.241, 12.971, 17.549], ["W", 1.409, 6.126, 17.664], ["W", 3.259, 17.508, 18.004], ["W", 1.428, 10.577, 18.343], ["W", 2.335, 3.754, 18.508], ["W", 1.445, 15.065, 19.076], ["W", 2.348, 8.176, 19.291], ["W", 0.511, 1.399, 19.546], ["W", 2.344, 12.62, 20.013], ["W", 0.511, 5.774, 20.203], ["W", 2.346, 17.112, 20.58], ["W", 0.517, 10.209, 20.907], ["W", 1.423, 3.401, 21.147], ["W", 3.261, 14.682, 21.584], ["W", 1.427, 7.807, 21.839], ["W", 2.341, 1.019, 22.143], ["W", 1.433, 12.256, 22.53], ["W", 2.342, 5.415, 22.78], ["W", 1.431, 16.725, 23.139], ["W", 2.347, 9.848, 23.462], ["W", 0.511, 3.033, 23.744], ["W", 2.347, 14.305, 24.12], ["W", 0.515, 7.447, 24.406], ["W", 1.427, 0.637, 24.723], ["W", 3.26, 11.889, 25.073], ["W", 1.426, 5.052, 25.36], ["W", 3.257, 16.343, 25.7], ["W", 1.431, 9.482, 26.018], ["W", 2.341, 2.657, 26.324], ["W", 1.431, 13.931, 26.665], ["W", 2.346, 7.086, 26.973], ["W", 0.513, 0.259, 27.293], ["W", 2.352, 11.524, 27.615], ["W", 0.52, 4.688, 27.924]], "upper_crystal": {"fills_the_heights_above_A": 28.091, "vectors_A": [[-2.7444, 0.0, 0.0], [-0.9148, -18.1123, 0.0], [0.9148, -6.8383, 0.3201]], "atoms_A": [["W", 2.347, 0.995, 22.169]]}}, "notes_on_the_results": {"doubts": ["In the transmission's longer slab r²SCAN leaves a force of 0.12 eV/Å on a relaxed atom."]}, "run_times": ["r²SCAN relaxation between two leads, in our DFT code (127 atoms): 469 s on 32 vCPUs (Intel Xeon).", "r²SCAN transmission in our DFT code (177 atoms): 7,669 s on 32 vCPUs (AMD EPYC 9755).", "PBEsol transmission in our DFT code (177 atoms): 8,217 s on 32 vCPUs (AMD EPYC 9755).", "LAK transmission in our DFT code, in which at least one calculation stopped for want of memory (177 atoms): 1,129 s on 32 vCPUs (AMD EPYC 9755).", "LAK transmission in our DFT code (177 atoms): 460 s on one H100.", "PBEsol+SOC transmission in our DFT code (177 atoms): 2,292 s on one H100."]}